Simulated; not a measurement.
{"formula": "C26H26F6N8O6Si", "space_group": "P-1", "property": "relaxed structure and formation energy", "method": {"name": "r²SCAN+rVV10", "program": "dft", "known_error": "On molecular and organic crystals with hydrogen in our tests, none with a Hubbard U, it put 14 formation energies 0.1 eV per atom below their measured enthalpies, and made volumes 5% too small, on average. Its competing phases and elements may have used any of our builds. Put on one zero, their energies agreed within 0.13 meV per atom in nine of ten, but about one magnetic run in fifty ended in another state."}, "notes": ["The hull is built from a list of measured and predicted phases of these elements, in the same method. Most of those were relaxed by a learned potential and then loosely by DFT, which in a few left the potential's cell as it was.", "The formation energy leaves out zero-point energy, which matters with so much hydrogen, and in our tests those of compounds rich in N–H bonds lay 0.06 to 0.19 eV per atom below their measured enthalpies.", "The cohesive energy is relative to free atoms, and not to free molecules.", "An organic compound can lie far above the hull and still keep, since its bonds change only over high barriers.", "The groups are judged by their atoms' distances, and leave out bonds to metals.", "A label such as C1 counts that element's sites, in the structure's order.", "Our list of phases has no other structure of this formula, so none was compared.", "In a crystal of molecules, the gap in r²SCAN+rVV10 was typically 35 to 45% narrower than by G₀W₀ in our tests."], "structure": {"cell": {"a": 6.304, "b": 7.644, "c": 14.89, "alpha": 105.18, "beta": 99.74, "gamma": 93.71}, "sites": [["Si", "1a", 0, 0, 0], ["C", "2i", 0.0886, 0.7698, 0.4483], ["C", "2i", 0.0848, 0.2143, 0.3911], ["C", "2i", 0.1245, 0.8716, 0.6165], ["C", "2i", 0.1189, 0.3156, 0.5606], ["C", "2i", 0.2123, 0.8629, 0.5369], ["C", "2i", 0.2052, 0.3096, 0.4811], ["C", "2i", 0.2671, 0.4938, 0.8882], ["C", "2i", 0.36, 0.2795, 0.3003], ["C", "2i", 0.3865, 0.7143, 0.8048], ["C", "2i", 0.4166, 0.5478, 0.8398], ["C", "2i", 0.3994, 0.7134, 0.145], ["C", "2i", 0.4148, 0.5578, 0.1763], ["C", "2i", 0.4475, 0.2388, 0.9029], ["O", "2i", 0.0511, 0.697, 0.286], ["O", "2i", 0.3547, 0.8437, 0.3715], ["O", "2i", 0.4678, 0.4085, 0.3614], ["N", "2i", 0.1709, 0.7697, 0.3642], ["N", "2i", 0.1654, 0.1953, 0.3087], ["N", "2i", 0.2872, 0.3438, 0.918], ["N", "2i", 0.4219, 0.2051, 0.2163], ["H", "2i", 0.0792, 0.1051, 0.249], ["H", "2i", 0.1328, 0.5693, 0.9051], ["H", "2i", 0.2172, 0.9481, 0.6856], ["H", "2i", 0.1775, 0.3057, 0.9554], ["H", "2i", 0.2155, 0.3845, 0.6296], ["H", "2i", 0.2615, 0.6747, 0.7402], ["H", "2i", 0.2691, 0.7963, 0.1579], ["H", "2i", 0.3264, 0.8171, 0.8575], ["H", "2i", 0.2939, 0.5205, 0.2136], ["H", "2i", 0.3721, 0.9303, 0.5427], ["H", "2i", 0.3657, 0.3758, 0.4887], ["H", "2i", 0.3167, 0.1171, 0.162], ["H", "2i", 0.4479, 0.1236, 0.932], ["F", "2i", -0.0027, 0.0028, 0.1143], ["F", "2i", 0.0399, 0.2332, 0.0314], ["F", "2i", 0.2697, -0.0044, 0.0198]], "relaxed_in": "r²SCAN+rVV10", "before_relaxation": {"source": "a measured one from the Crystallography Open Database", "space_group": "P-1", "cell": {"a": 6.385, "b": 7.828, "c": 14.914, "alpha": 104.36, "beta": 100.1, "gamma": 93.24}, "sites": [["Si", "1a", 0, 0, 0], ["C", "2i", 0.0831, 0.7695, 0.4565], ["C", "2i", 0.1005, 0.2133, 0.3876], ["C", "2i", 0.1029, 0.8752, 0.6217], ["C", "2i", 0.1174, 0.3189, 0.5545], ["C", "2i", 0.1959, 0.8666, 0.5441], ["C", "2i", 0.2094, 0.3116, 0.4769], ["C", "2i", 0.2632, 0.4832, 0.8893], ["C", "2i", 0.3759, 0.2798, 0.2983], ["C", "2i", 0.3761, 0.7034, 0.8067], ["C", "2i", 0.4054, 0.5365, 0.8393], ["C", "2i", 0.4165, 0.7241, 0.1516], ["C", "2i", 0.4327, 0.57, 0.1811], ["C", "2i", 0.4385, 0.229, 0.898], ["O", "2i", 0.0647, 0.6864, 0.2951], ["O", "2i", 0.3531, 0.8401, 0.3823], ["O", "2i", 0.4846, 0.3988, 0.3607], ["N", "2i", 0.1739, 0.765, 0.3731], ["N", "2i", 0.1859, 0.1955, 0.3061], ["N", "2i", 0.2833, 0.3337, 0.917], ["N", "2i", 0.4327, 0.2176, 0.2132], ["H", "2i", 0.117, 0.124, 0.2578], ["H", "2i", 0.152, 0.549, 0.9077], ["H", "2i", 0.178, 0.943, 0.6818], ["H", "2i", 0.181, 0.301, 0.9488], ["H", "2i", 0.19, 0.381, 0.6155], ["H", "2i", 0.265, 0.675, 0.7502], ["H", "2i", 0.308, 0.798, 0.1656], ["H", "2i", 0.328, 0.792, 0.8554], ["H", "2i", 0.333, 0.54, 0.2161], ["H", "2i", 0.333, 0.931, 0.5506], ["H", "2i", 0.345, 0.371, 0.4849], ["H", "2i", 0.347, 0.152, 0.1689], ["H", "2i", 0.44, 0.127, 0.9209], ["F", "2i", 0.0009, 0.0074, 0.1141], ["F", "2i", 0.0268, 0.2258, 0.0262], ["F", "2i", 0.2668, 0.0038, 0.0201]]}}, "values": {"formation_energy_eV_per_atom": -0.474, "energy_above_hull_meV_per_atom": 267, "cohesive_energy_eV_per_atom": 4.95, "band_gap_eV": 2.16, "gap_is_direct": false, "least_direct_gap_eV": 2.27, "density_g_per_cm3": 1.69, "volume_Å3_per_atom": 9.29, "magnetic_order": "none", "covalent_groups_of_non_metals_per_formula_unit": {"SiF6": 1, "C13H13N4O3": 2}, "dimensions_of_bonding": 0, "is_polar": false, "nearest_neighbours_Å": {"N–H": 1.01, "C–H": 1.08, "C–O": 1.22, "O–N": 1.23, "C–N": 1.34, "C–C": 1.38, "Si–F": 1.68}, "neighbours": {"Si": "6 F (2 at 1.68, 2 at 1.70 and 2 at 1.71 Å) [SiF₆ octahedron]", "C1 and C2": "2 C at 1.39 to 1.41 Å and 1 N at 1.38 to 1.44 Å", "C3, C4, C5, C6, C11 and C12": "1 H at 1.08 to 1.09 Å and 2 C at 1.38 to 1.41 Å (C–C–C 119 to 121°)", "C7 and C13": "1 H at 1.08 Å, 1 N at 1.34 Å and 1 C at 1.38 Å (N–C–C 119 to 120°)", "C8": "1 O at 1.22 Å and 2 N at 1.36 and 1.39 Å", "C9": "2 H at 1.09 Å (107° apart), 1 N at 1.44 Å and 1 C at 1.51 Å (N–C–C 115°)", "C10": "3 C (1 at 1.38, 1 at 1.39 and 1 at 1.51 Å)", "O1 and O2": "1 N at 1.23 to 1.24 Å", "O3": "1 C at 1.22 Å", "N1": "2 O at 1.23 and 1.24 Å (122° apart) and 1 C at 1.44 Å", "N2, N3 and N4": "1 H at 1.01 to 1.03 Å and 2 C at 1.34 to 1.44 Å (C–N–C 120 to 127°)", "H1": "1 N at 1.01 Å, facing 1 F at 1.92 Å (N–H···F 154°)", "H2, H3, H5, H6, H7, H8, H9, H10, H11 and H13": "1 C at 1.08 to 1.09 Å", "H4": "1 N at 1.03 Å, facing 1 F at 1.71 Å (N–H···F 169°)", "H12": "1 N at 1.01 Å, facing 1 F at 2.04 Å (N–H···F 142°)", "F1, F2 and F3": "1 Si at 1.68 to 1.71 Å"}, "lowest_mixture_of_other_formulas": [{"formula": "NH4CH2O2N", "space_group": "Ibam", "share_of_atoms": 0.452, "formation_energy_eV_per_atom": -0.731, "structure_is_from": "the Materials Project"}, {"formula": "C", "share_of_atoms": 0.315}, {"formula": "(NH4)2SiF6", "space_group": "P6_3mc", "share_of_atoms": 0.233, "formation_energy_eV_per_atom": -1.766, "structure_is_from": "the Materials Project"}], "energy_above_that_mixture_meV_per_atom": 267}, "measured": ["Measured at 100 K: a = 6.385 Å, b = 7.828 Å, c = 14.914 Å, α = 104.36°, β = 100.10° and γ = 93.24° (Marivel et al., Crystal Growth & Design, 2011; COD 4500494). The relaxed volume is 4.1% smaller. In the measured cell, the relaxed fractional coordinates put every atom but H within 0.19 Å of its measured place, and every H within 0.31 Å. A measured place of H is often rough, above all where it was found with X-rays, which hardly see H and put it too near the atom that it is bonded to."], "notes_on_the_results": {"notes": ["DFT reaches this structure both by itself and after a learned potential has taken the relaxation's first steps. No distortion of lower symmetry was looked for, except any that an order of spins or orbitals brings, so the crystal may be unstable against one.", "The strongest bonds, judged by their lengths, form separate C₁₃H₁₃O₃N₄ and SiF₆ groups, and the shortest contact between those is H–F at 1.71 Å. Between atoms other than H it is N–F at 2.73 Å.", "The formation energy is relative to diamond Si, graphite, O₂ molecules, N₂ molecules, H₂ molecules and F₂ molecules.", "No moments survive from a start with parallel spins.", "The band gap is indirect, from the zone-boundary point k = (0, 0, 0.5) to the zone-boundary point k = (0.5, −0.5, 0). The least direct gap lies at a point near k = (−0.29, 0.05, 0.31). Here k is in the reciprocal axes of the conventional cell."]}, "run_times": {"relaxation_and_ground_state": ["The learned potential PET-MAD, first guess at the structure, which DFT may not use (73 atoms): 46 s on 4 vCPUs (AMD EPYC).", "r²SCAN+rVV10 single point, 2 runs (73 atoms, 18 k-points, spin-polarised): 14 to 26 s each on 16 vCPUs.", "r²SCAN+rVV10 relaxation, 3 runs (73 atoms): from 20 s (12 k-points, 14 steps) to 40 s (60 k-points, 2 steps) on 16 vCPUs, summing to 99 s.", "r²SCAN+rVV10 single point with band energies, 2 runs (73 atoms, 18 k-points): 15 s (bands at 37 k-points) and 65 s (bands at 52 k-points) on 16 vCPUs.", "Together these used 61 vCPU-minutes."]}}